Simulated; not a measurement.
{"formula": "BiGa3(BO3)4", "space_group": "R32", "property": "band gap under pressure", "method": {"name": "r²SCAN, from cells of slightly less and more volume with the shape and atoms relaxed, at 0 K", "program": "dft", "known_error": "In our tests of r²SCAN on nine mostly stiff crystals without moments, the gap's dE/d ln V was on average 1.0 eV from the measured one and its dE/dP 7 meV per GPa, though a soft crystal's error per GPa can be many times that."}, "notes": ["The slopes leave out spin–orbit coupling, which can change them.", "The remaining notes are on the crystal's structure and ground state.", "With spin–orbit coupling a gap in r²SCAN is usually too narrow, so it needn't be nearer the real one than the gap without."], "values": {"gap_slope_with_pressure_meV_per_GPa": 29.5, "gap_slope_with_log_volume_eV": -5.37, "least_direct_gap_slope_with_log_volume_eV": -4.63, "hydrostatic_bulk_modulus_GPa": 182}, "structure": {"cell": {"a": 9.512, "c": 7.479}, "sites": [["Bi", "3a", 0, 0, 0], ["Ga", "9d", 0.5529, 0, 0], ["B", "3b", 0, 0, 0.5], ["B", "9e", 0.4455, 0, 0.5], ["O", "9e", 0.5905, 0, 0.5], ["O", "9e", 0.8545, 0, 0.5], ["O", "18f", 0.0285, 0.2165, 0.1867]], "relaxed_in": "r²SCAN", "starting_structure": "a calculated one from the Alexandria database"}, "ground_state": {"method": "r²SCAN", "program": "dft", "energy_above_hull_meV_per_atom": 8, "band_gap_eV": 4.58, "band_gap_with_spin_orbit_eV": 3.54, "magnetic_order": "none"}, "notes_on_the_results": {"notes": ["With 2% less and more volume (steps of 0.02 in ln V), and the shape and atoms relaxed, the pressure changes by +3.79 and −3.49 GPa, which is a bulk modulus of 182 GPa. Each 1% of volume changes a by 0.21% and c by 0.59%.", "The r²SCAN gap changes by +103 meV when squeezed and by −112 meV when stretched, so dE/d ln V is −5.37 eV and dE/dP is 29.5 meV per GPa.", "The least direct gap changes by +88 meV when squeezed and by −97 meV when stretched, so its dE/d ln V is −4.63 eV and its dE/dP is 25.4 meV per GPa.", "The remaining notes are on the crystal's structure and ground state.", "Without spin–orbit coupling, a wide gap in r²SCAN of an oxide of Bi is typically within about 10% of the measured edge of absorption."]}, "run_times": {"this_property": ["r²SCAN relaxation in a fixed cell, 5 runs (20 atoms, 6×6×6 k-mesh): from 10 s (2 steps) to 22 s (5 steps) on 16 vCPUs (AMD EPYC), summing to 72 s.", "r²SCAN single point with band energies, 3 runs (20 atoms, 54 k-points): from 20 s (bands at 34 k-points) to 23 s (bands at 33 k-points) on 4 vCPUs (AMD EPYC), summing to 66 s.", "Together these used 24 vCPU-minutes."]}}